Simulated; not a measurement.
{"formula": "Ba2LuBiO6", "space_group": "R-3", "property": "electric field gradients and quadrupole couplings", "method": {"name": "r²SCAN", "program": "dft", "known_error": "In our tests on 74 crystals, 83 quadrupole couplings of various elements lay typically 10% from the measured ones, and within 25% four times in five, though small ones can be far off."}, "notes": ["The gradients are for atoms at rest. Vzz is the tensor's principal value of largest size. A coupling is the size of eQVzz/h, for the isotope's tabulated quadrupole moment Q (Stone, IAEA, INDC(NDS)-0833, 2021, and for Bi arXiv:2503.19488). The gradients are calculated with harder PAW data than usual, which can change the gradients at elements other than Bi by about a tenth.", "Spin–orbit coupling is left out, which can move the gradients at and beside Lu and Bi. In our tests it moved some heavy elements' by next to nothing, and Bi's in Bi₂Se₃ by over half.", "The remaining notes are on the crystal's structure and ground state.", "The gap in r²SCAN is typically 20 to 30% too narrow, by our tests."], "structure": {"cell": {"a": 6.038, "c": 14.723}, "sites": [["Ba", "6c", 0, 0, 0.2502], ["Lu", "3a", 0, 0, 0], ["Bi", "3b", 0, 0, 0.5], ["O", "18f", 0.007, 0.4683, 0.2486]], "relaxed_in": "r²SCAN", "starting_structure": "a calculated one from the Materials Project"}, "values": {"sites": {"Ba": {"Vzz_1e21_V_per_m2": 2.28, "asymmetry": 0.0, "isotope": "137Ba", "quadrupole_coupling_size_MHz": 13.0, "highest_NQR_line_MHz": 6.5}, "Lu": {"Vzz_1e21_V_per_m2": 1.58, "asymmetry": 0.0, "isotope": "175Lu", "quadrupole_coupling_size_MHz": 133, "highest_NQR_line_MHz": 28.5}, "Bi": {"Vzz_1e21_V_per_m2": 0.67, "asymmetry": 0.0, "Vzz_axis": "along c", "isotope": "209Bi", "quadrupole_coupling_size_MHz": 6.81, "highest_NQR_line_MHz": 1.14}, "O": {"Vzz_1e21_V_per_m2": 8.35, "asymmetry": 0.05, "isotope": "17O", "quadrupole_coupling_size_MHz": 5.17, "highest_NQR_line_MHz": 1.55}}}, "ground_state": {"method": "r²SCAN", "program": "dft", "energy_above_hull_meV_per_atom": 0, "magnetic_order": "none"}, "notes_on_the_results": {"notes": ["By Löwdin's projections, Bi's p orbital along the axis of Vzz holds 0.57 electrons, and the two across it 0.57 each on average. These counts move charge from anions to cations, so they compare only between sites with like neighbours, and to about 0.03 electron. In our tests an imbalance of under 0.2 electron followed the gradient poorly."]}, "run_times": {"this_property": ["r²SCAN single point with electric field gradients (10 atoms, 6×6×6 k-mesh, 800 eV cutoff): 25 s on 4 vCPUs (AMD EPYC).", "r²SCAN single point (10 atoms, 6×6×6 k-mesh): 15 s on 4 vCPUs (AMD EPYC).", "Together these used 2.7 vCPU-minutes."]}}